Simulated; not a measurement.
{"formula": "K2AcIO6", "space_group": "Fm-3m", "property": "orbital make-up of the electronic states", "method": {"name": "r²SCAN, with Löwdin's projections of the states", "program": "our DFT code", "known_error": "In our tests on 61 crystals, our DFT code and VASP agreed within 0.05 eV on a centre and 1 point on a share nine times in ten, but another choice of orbitals often changes a share by 10 to 60% of itself, and typically moves a centre by 0.1 eV, or by 0.3 for an early metal's d and 0.7 for a metal's p."}, "notes": ["Our DFT code projects the states on free atoms' orbitals, made orthogonal by Löwdin's method, and our own script averages over energy, so counts and shares are approximate.", "A shell's centre is the mean energy of the middle 80% of its filled states, over all its element's atoms, and its marks are the means around their 10% and 90% points. Its count includes its share of the bonds, so a formally empty shell has one too.", "What a shell has below the lowest energy that is counted, as in the 2s bands of N, O and F, is left out, so its count can be short.", "Energies are from the valence-band top, and states are counted down to −12 eV, or −17 for K 3p. A shell may have gaps between its marks, so its centre is a mean and needn't be a level. Weight in a distant band can pull a mark far out, and the centre too.", "The shares of the highest filled and the lowest empty state are means over any states that are degenerate with them. Those within 0.3 eV can differ, since a flatter band nearby can outweigh that state.", "The d shell of Ac is wide enough to take in part of the neighbours' states, so its weight in the filled states can be too high.", "The f shell of Ac is empty in the free atom, so its count is mixed in from other states, and its weight in the filled states depends much on the projection.", "These states are calculated without spin–orbit coupling, which would split I 5p.", "The remaining notes are on the crystal's structure and ground state.", "The gap in r²SCAN is typically 20 to 30% too narrow, by our tests."], "caution": "Some of these results are doubtful; see the notes after them.", "structure": {"cell": {"a": 8.64}, "sites": [["K", "8c", 0.25, 0.25, 0.25], ["Ac", "4a", 0, 0, 0], ["I", "4b", 0.5, 0.5, 0.5], ["O", "24e", 0.2819, 0, 0]], "relaxed_in": "r²SCAN", "starting_structure": "a calculated one from the Alexandria database"}, "values": {"filled_shells": {"K 3p": {"electrons_per_atom": 6.0, "centre_eV": -11.95, "lower_mark_eV": -12.1, "upper_mark_eV": -11.8}, "Ac 6d": {"electrons_per_atom": 1.2, "centre_eV": -2.76, "lower_mark_eV": -7.5, "upper_mark_eV": -1.0}, "Ac 5f": {"electrons_per_atom": 0.5, "centre_eV": -2.03, "lower_mark_eV": -6.3, "upper_mark_eV": -0.5}, "I 5p": {"electrons_per_atom": 1.4, "centre_eV": -5.56, "lower_mark_eV": -6.1, "upper_mark_eV": -5.0}, "O 2p": {"electrons_per_atom": 4.9, "centre_eV": -1.84, "lower_mark_eV": -4.8, "upper_mark_eV": -0.3}}, "shares_within_0.3_eV_of_the_valence_band_top_percent": {"O 2p": 97, "Ac 5f": 1, "the rest": 1}, "shares_within_0.3_eV_of_the_conduction_band_bottom_percent": {"O 2p": 46, "Ac 6d": 10, "Ac 5f": 1, "the rest": 43}, "shares_of_the_highest_filled_state_percent": {"O 2p": 99, "the rest": 1}, "shares_of_the_lowest_empty_state_percent": {"O 2p": 46, "Ac 6d": 13, "the rest": 41}}, "ground_state": {"method": "r²SCAN", "program": "our DFT code", "energy_above_hull_meV_per_atom": 0, "magnetic_order": "none"}, "notes_on_the_results": {"notes": ["The highest energy at which K 3p holds most of the states is −11.75 eV, and the next band begins 1.25 eV above that.", "The rest of the states lies in shells that aren't named, such as most elements' outer s, or in no orbital, as between the atoms. At the conduction-band bottom it is so large that the named shells are a poor description. Most metals' empty p shells aren't projected on, so their neighbours' counts and shares take in part of that weight."]}, "run_times": {"this_property": ["Our DFT code, r²SCAN single point with density of states (10 atoms, 5×5×5 k-mesh, 11×11×11 k-mesh for the density of states): 7 s on 16 vCPUs (Intel Xeon)."]}}